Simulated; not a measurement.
{"formula": "MnVO3", "space_group": "Pnma", "property": "orbital make-up of the electronic states", "method": {"name": "r²SCAN+U (U = 1.7 eV on Mn and 1 eV on V), with Löwdin's projections of the states", "program": "our DFT code", "known_error": "In our tests on eleven compounds of Cr to Ni, VASP's U, which acts on other orbitals than our DFT code's, gave the d states 1 to 9 points more of the valence edge, in one made the lowest empty state another band's, and moved the d states' centre up by up to 0.4 eV and the anion's p down by up to 0.6 in the five where those were compared, while another choice of orbitals often changes a share by 10 to 60% of itself."}, "notes": ["Our DFT code projects the states on free atoms' orbitals, made orthogonal by Löwdin's method, and our own script averages over energy, so counts and shares are approximate.", "A shell's centre is the mean energy of the middle 80% of its filled states, over all its element's atoms, and its marks are the means around their 10% and 90% points. Its count includes its share of the bonds, so a formally empty shell has one too.", "What a shell has below the lowest energy that is counted, as in the 2s bands of N, O and F, is left out, so its count can be short.", "Energies are from the valence-band top, and states are counted down to −12 eV. A shell may have gaps between its marks, so its centre is a mean and needn't be a level. Weight in a distant band can pull a mark far out, and the centre too.", "The U lowers the filled states of the shell that it acts on and raises the empty ones, so these figures depend on its size.", "The shares of the highest filled and the lowest empty state are means over any states that are degenerate with them. Those within 0.3 eV can differ, since a flatter band nearby can outweigh that state.", "The rest of the states lies in shells that aren't named, such as most elements' outer s, or in no orbital, as between the atoms. Most metals' empty p shells aren't projected on, so their neighbours' counts and shares take in part of that weight.", "The remaining notes are on the crystal's structure and ground state.", "A real form can lie above another if it is made at high pressure or temperature. DFT can also misrank two forms, as r²SCAN puts rutile above anatase, and hcp Co above bcc.", "In our tests on oxides, the gap in r²SCAN with a U missed measured ones by 0.5 eV on average, and was about as often too wide as too narrow.", "r²SCAN+U can choose the wrong magnetic order, or give one to a crystal that really has none."], "caution": "The crystal's structure or ground state is in some doubt; see the notes after the results.", "values": {"filled_shells": {"Mn 3d": {"electrons_per_atom": 5.2, "centre_eV": -2.76, "lower_mark_eV": -5.3, "upper_mark_eV": -0.9}, "V 3d": {"electrons_per_atom": 3.0, "centre_eV": -3.7, "lower_mark_eV": -6.3, "upper_mark_eV": -0.3}, "O 2p": {"electrons_per_atom": 5.0, "centre_eV": -4.1, "lower_mark_eV": -6.2, "upper_mark_eV": -1.6}}, "shares_within_0.3_eV_of_the_valence_band_top_percent": {"V 3d": 45, "O 2p": 35, "Mn 3d": 17, "the rest": 3}, "shares_within_0.3_eV_of_the_conduction_band_bottom_percent": {"V 3d": 79, "O 2p": 16, "Mn 3d": 4, "the rest": 1}, "shares_of_the_highest_filled_state_percent": {"O 2p": 40, "V 3d": 38, "Mn 3d": 20, "the rest": 2}, "shares_of_the_lowest_empty_state_percent": {"V 3d": 82, "O 2p": 14, "Mn 3d": 4, "the rest": 1}}, "structure": {"cell": {"a": 5.212, "b": 7.501, "c": 5.118}, "sites": [["Mn", "4c", 0.0483, 0.25, 0.4932], ["V", "4a", 0, 0, 0], ["O", "4c", 0.4509, 0.25, 0.61], ["O", "8d", 0.2023, 0.5574, 0.6798]], "relaxed_in": "r²SCAN+U (U = 1.7 eV on Mn and 1 eV on V)", "starting_structure": "a calculated one from the Materials Project"}, "ground_state": {"method": "r²SCAN+U", "program": "our DFT code", "energy_above_hull_meV_per_atom": 57, "magnetic_order": "antiferromagnetic"}, "notes_on_the_results": {"notes": ["The remaining notes are on the crystal's structure and ground state.", "Another structure of this formula, one from OQMD in space group P-1, lies 46 meV per atom below the crystal.", "In its magnetic order, a distortion shifts atoms by up to 0.07 Å, which is averaged out in the structure that is given.", "The electrons with a U may settle in several states, and this is the lowest that a search found in this cell."]}, "run_times": {"this_property": ["Our DFT code, r²SCAN+U single point with density of states (20 atoms, 144 k-points, 968-point k-mesh for the density of states, spin-polarised): 2.1 min on 16 vCPUs (AMD EPYC)."]}}